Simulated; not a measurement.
{"material": "amorphous Ge₂₅Sb₂₀Si₇Te₄₈", "nominal_atomic_percent": {"Ge": 25.0, "Sb": 20.0, "Si": 7.0, "Te": 48.0}, "how_its_cells_were_made": "A learned potential (a NEP) cooled 6 melts of about 100 atoms (starting temperature 1200 K) at 0.7 K/ps, under 0.3 GPa, and another, PET-MAD, annealed them. VASP, in r²SCAN+rVV10 without spin, then relaxed each glass's atoms and volume at 0 K. The melts were cooled under a load, which was chosen to bring six trial glasses near their measured densities. So fast a quench leaves more disorder than a real glass has, and the composition may really crystallise or unmix.", "cell": "Number 1 of 6. One cell's values scatter about the glass's.", "atoms_in_the_cell": {"Ge": 25, "Sb": 20, "Si": 7, "Te": 48}, "structure": {"method": "A learned potential's quench, last relaxed in r²SCAN+rVV10 by our DFT code.", "cubic_cell_side_angstrom": 14.827, "positions_angstrom": {"Ge": [[2.12, 1.1, 4.86], [7.68, 7.52, 0.7], [4.18, 7.98, 13.03], [13.08, 11.2, 1.29], [12.89, 6.01, 4.13], [12.7, 5.89, 9.45], [9.88, 13.49, 1.34], [10.48, 14.82, 12.69], [12.9, 10.16, 3.5], [4.67, 4.1, 10.76], [9.5, 8.91, 8.4], [14.29, 8.7, 7.97], [13.41, 5.51, 1.64], [7.21, 6.43, 4.73], [10.73, 11.54, 10.44], [0.59, 11.32, 0.4], [5.03, 10.2, 3.52], [12.33, 13.48, 1.07], [12.6, 13.78, 13.48], [7.28, 13.44, 4.25], [14.32, 2.27, 7.29], [7.58, 13.59, 9.79], [0.88, 11.76, 9.07], [1.17, 12.54, 11.47], [2.96, 7.68, 2.34]], "Sb": [[10.78, 2.88, 1.53], [4.29, 12.14, 14.06], [4.78, 2.09, 2.61], [0.47, 9.81, 4.63], [6.26, 10.69, 7.24], [6.44, 2.76, 8.15], [3.41, 10.56, 6.3], [0.19, 14.73, 12.78], [5.66, 4.24, 13.42], [5.24, 12.03, 10.09], [9.06, 1.17, 14.69], [3.08, 4.43, 6.56], [10.77, 9.86, 5.16], [6.16, 14.4, 14.1], [1.99, 3.69, 3.95], [11.5, 9.66, 14.68], [0.27, 13.96, 4.44], [13.55, 0.58, 2.43], [11.44, 1.0, 4.38], [8.62, 1.28, 6.8]], "Si": [[10.44, 1.36, 10.72], [8.53, 2.67, 10.89], [1.18, 6.33, 10.4], [12.47, 2.32, 10.11], [8.67, 3.73, 2.83], [1.01, 5.26, 14.17], [0.82, 4.61, 11.92]], "Te": [[3.4, 13.85, 11.21], [8.84, 12.81, 12.18], [14.02, 0.4, 9.89], [1.51, 13.76, 0.45], [7.46, 10.63, 4.58], [5.82, 4.19, 5.64], [11.86, 3.39, 7.89], [14.11, 3.43, 4.73], [2.84, 1.71, 7.35], [14.59, 7.35, 0.07], [13.09, 4.19, 11.79], [2.27, 9.5, 8.71], [0.57, 7.02, 4.51], [11.14, 5.34, 0.29], [0.05, 3.41, 0.73], [3.73, 6.71, 10.46], [0.26, 5.44, 8.22], [7.48, 1.46, 3.07], [13.3, 11.27, 8.29], [6.08, 12.64, 1.45], [13.11, 14.61, 6.36], [8.13, 4.67, 9.43], [1.58, 10.36, 12.95], [6.53, 1.09, 10.83], [9.17, 11.0, 0.71], [7.07, 7.98, 7.78], [4.37, 7.87, 4.77], [5.93, 10.45, 12.32], [6.57, 14.16, 6.81], [4.17, 1.55, 14.74], [3.4, 5.65, 14.8], [6.77, 5.3, 2.05], [2.32, 2.76, 11.22], [2.31, 13.14, 7.38], [11.43, 8.09, 2.76], [10.09, 8.94, 10.9], [12.58, 11.31, 12.52], [6.72, 6.9, 12.95], [2.16, 10.48, 2.38], [3.9, 14.44, 3.63], [9.49, 4.69, 4.96], [9.62, 11.38, 7.58], [11.45, 7.71, 7.02], [14.22, 8.13, 10.71], [10.27, 14.7, 8.69], [8.7, 3.73, 13.13], [5.32, 8.85, 1.16], [10.1, 13.29, 4.05]]}}, "density": {"method": "The volume that VASP's r²SCAN+rVV10 gave after the learned potential's quench.", "known_error": "It was about 4% under the measured density in 32 chalcogenide glasses and films.", "g_per_cm3": 5.39}, "thermal_conductivity": {"method": "Calculated by the harmonic theory of Allen and Feldman, in r²SCAN+rVV10 without spin, by our plane-wave PAW DFT code. That relaxed the cell's atoms again at its volume, to 0.003 eV/Å, and found its force constants by perturbation theory, at 300 eV and Γ. They were interpolated to 4×4×4 wavevectors. The long-ranged forces of the Born charges are left out in this cell, and the levels there are smeared by 0.05 eV. A mode's diffusivity sums its couplings to the others by the heat flux, and we gave that sum's delta function a Gaussian's standard deviation of 0.32 meV, which is four spacings of the lower half of the modes. The modes have Bose–Einstein statistics, and the structure is frozen at every temperature. Anharmonicity, the long free paths of sound waves, any electrons' heat and a film's interfaces are left out.", "known_error": "It usually reads low, and it failed its check on changes. For about 35 chalcogenide glasses and films at room temperature, it gave a median of about 0.75 of the measured value, and 0.6 to 1.15 for eight in ten. Most bulk selenides read about 0.7, as did Ge₂Sb₂Te₅, the best-measured film, while one laboratory's films and two Te-rich glasses mostly read high. It followed the changes among bulk Ge–Ga–Se glasses, but among like tellurides it did worse than assuming none. Other temperatures are unchecked, and many such glasses soften or crystallise below 600 K.", "at_300_k_w_per_m_k": 0.147, "along_x_y_and_z_at_300_k_w_per_m_k": [0.154, 0.13, 0.158], "by_temperature_w_per_m_k": {"100 K": 0.138, "150 K": 0.143, "200 K": 0.145, "250 K": 0.146, "300 K": 0.147, "400 K": 0.148, "500 K": 0.148, "600 K": 0.148}, "notes_on_the_results": {"cautions": ["Its response to a field was very uneven, or off by over 10% by the program's estimate, so it was run again without the field."]}}, "run_times": ["r²SCAN+rVV10 relaxation, perturbation theory with a field and Allen–Feldman sums in our DFT code (100 atoms): 1,432 s on 16 vCPUs (AMD EPYC).", "r²SCAN+rVV10 relaxation, perturbation theory and Allen–Feldman sums in our DFT code (100 atoms): 1,115 s on 16 vCPUs (AMD EPYC)."]}